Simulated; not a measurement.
{"formula": "SiPN3", "space_group": "Cc", "property": "lattice thermal conductivity", "of": {"temperature_K": 600}, "method": {"name": "the phonons' Boltzmann equation with three-phonon, four-phonon and isotope scattering, and wave-like tunnelling between branches, on forces from r²SCAN", "program": "The DFT code, phono3py 4.13 and FourPhonon 1.3, with our own scripts for the force constants", "known_error": "In our test of r²SCAN near 300 K on 44 crystals that are bonded in three dimensions, it lay typically 13% above single crystals' measured values and 50% above polycrystals', and one in ten was off by a factor of 2."}, "notes": ["The conductivity is a mean over directions, for the perfect lattice as it is at 0 K, whether or not that survives to this temperature.", "The force constants were fitted to the forces in 142 randomly displaced supercells, with Born charges found by perturbation theory with r²SCAN.", "The strongest bonds set the cubic forces' share, which says little of a loosely held atom.", "The carriers' medians are weighted by the heat that each mode carries, and that of the free path needn't be the product of the other two. These medians follow whichever modes still carry the heat, so more scattering can raise them.", "Branches are counted from the lowest at each wavevector.", "The phonons' mesh has 350 wavevectors, and a listed mode's share of the heat is that of all its equivalent wavevectors together. The modes nearest Γ also stand for the longer waves that the mesh misses, so their shares, and those of the lowest frequencies, depend on the mesh.", "Tunnelling between branches is in the conductivity, and is left out of the shares of the heat and of the medians.", "The crystal is taken as perfectly ordered, and any mixing of its elements on one kind of site, as in a solid solution, would usually lower the conductivity, and greatly if their masses differ widely.", "An element's sites are numbered in the order in which the structure lists them.", "Wavevectors q are in the reciprocal axes of the conventional cell. After ≡ comes the shortest equivalent one.", "The remaining notes are on the crystal's structure and ground state.", "The gap in r²SCAN is typically 20 to 30% too narrow, by our tests."], "caution": "The crystal's structure or ground state is in some doubt; see the notes after the results.", "values": {"conductivity_W_per_m_K": 38, "conductivity_by_axis_W_per_m_K": {"a": 38, "b": 35, "c": 41}, "isotopically_pure_conductivity_W_per_m_K": 38, "conductivity_in_100_nm_grains_W_per_m_K": 18, "conductivity_by_axis_within_one_100_nm_grain_W_per_m_K": {"a": 18, "b": 19, "c": 18}, "frequency_below_which_heat_is_carried_in_100_nm_grains_cm-1": {"50%": 171, "90%": 373}, "percent_of_heat_by_the_lowest_three_branches_in_100_nm_grains": 58, "lattice_thermal_diffusivity_mm2_per_s": 13, "isochoric_heat_capacity_MJ_per_m3_K": 2.98, "heat_carriers": {"median_free_path_nm": 110, "median_speed_km_per_s": 5.7, "median_lifetime_ps": 18, "percent_of_heat_capacity_that_carries_half_the_heat": 0.79}, "frequency_below_which_heat_is_carried_cm-1": {"50%": 118, "90%": 270}, "percent_of_heat_by_frequency_cm-1": {"0 to 50": 9, "50 to 100": 30, "100 to 150": 27, "150 to 200": 15, "200 to 250": 8, "250 to 300": 3, "300 to 350": 2, "350 to 400": 1, "over 400": 4}, "percent_of_heat_by_branch": {"1": 25, "2": 33, "3": 19, "4": 5, "5": 4, "6": 2, "7 to 60": 13}, "modes_that_carry_the_most_heat": [{"branch": 3, "at": "q = (0, 0, 1/5)", "equivalent_wavevectors": 2, "frequency_cm-1": 78, "speed_km_per_s": 11, "lifetime_ps": 57, "percent_of_heat": 2.9}, {"branch": 2, "at": "q = (0, 0, 1/5)", "equivalent_wavevectors": 2, "frequency_cm-1": 49, "speed_km_per_s": 6.8, "lifetime_ps": 130, "percent_of_heat": 2.8}, {"branch": 2, "at": "q = (1/7, 0, 0)", "equivalent_wavevectors": 2, "frequency_cm-1": 64, "speed_km_per_s": 7.0, "lifetime_ps": 88, "percent_of_heat": 2.7}, {"branch": 2, "at": "q = (0, 1/5, 1/5)", "equivalent_wavevectors": 4, "frequency_cm-1": 75, "speed_km_per_s": 7.1, "lifetime_ps": 61, "percent_of_heat": 2.6}, {"branch": 2, "at": "q = (1/7, 1/5, 0)", "equivalent_wavevectors": 4, "frequency_cm-1": 74, "speed_km_per_s": 6.5, "lifetime_ps": 58, "percent_of_heat": 2.4}, {"branch": 1, "at": "q = (0, 1/5, 1/5)", "equivalent_wavevectors": 4, "frequency_cm-1": 63, "speed_km_per_s": 6.2, "lifetime_ps": 70, "percent_of_heat": 2.3}, {"branch": 3, "at": "q = (0, 1/5, 0)", "equivalent_wavevectors": 2, "frequency_cm-1": 85, "speed_km_per_s": 12, "lifetime_ps": 36, "percent_of_heat": 2.2}, {"branch": 3, "at": "q = (0, 1/5, 1/5)", "equivalent_wavevectors": 4, "frequency_cm-1": 101, "speed_km_per_s": 9.7, "lifetime_ps": 24, "percent_of_heat": 1.9}], "heat_capacity_weighted_anharmonic_linewidth_percent_of_frequency": 0.89, "cubic_forces_at_classical_thermal_displacements_percent_of_harmonic": 15, "four_phonon_percent_of_heat_carrying_phonons_scattering": 8, "tunnelling_percent_of_conductivity": 2}, "structure": {"cell": {"a": 5.249, "b": 9.133, "c": 9.361, "beta": 90.18}, "sites": [["Si", "4a", 0, 0.1593, 0], ["Si", "4a", 0.1761, 0.3388, 0.2485], ["P", "4a", 0.0059, 0.1713, 0.4949], ["P", "4a", 0.1845, 0.331, 0.7462], ["N", "4a", 0.0749, 0.011, 0.4651], ["N", "4a", 0.1056, 0.4897, 0.7161], ["N", "4a", 0.2097, 0.2894, 0.4254], ["N", "4a", 0.222, 0.279, 0.919], ["N", "4a", 0.4612, 0.2844, 0.6749], ["N", "4a", 0.4698, 0.2848, 0.1693]], "relaxed_in": "r²SCAN", "starting_structure": "a calculated one from the Alexandria database"}, "ground_state": {"method": "r²SCAN", "program": "dft", "energy_above_hull_meV_per_atom": 17, "magnetic_order": "none"}, "notes_on_the_results": {"notes": ["The conductivity would be 9% higher without four-phonon scattering, and 1% lower in the relaxation-time approximation.", "Our own correction for the longest sound waves, which phono3py's mesh samples poorly, gives 15% of the conductivity.", "The grains' walls are taken to scatter every phonon. The conductivity in grains includes 0.81 W/(m K) of tunnelling, which was calculated again with the walls' scattering added to the modes' widths. The values by axis within one grain include tunnelling.", "By the fitted force constants, the lowest optical mode at Γ is 180 cm⁻¹, moving the atoms mostly along b, with 40% of its kinetic energy on N (13% on N5 and 12% on N2), 31% on P (30% on P2) and 29% on Si (28% on Si2); and the lowest mode of the waves that double the cell, at the zone-boundary point q = (1, 0, 0) ≡ (0, 1, 0), is 89 cm⁻¹, moving the atoms mostly along a, with 46% of its kinetic energy on N (12% on N3 and 11% on N6), 28% on P (14% on P1 and 14% on P2) and 26% on Si (13% on Si2 and 13% on Si1). A mode can be low because its atoms are heavy, so these shares needn't show which atom is held most loosely.", "A separate calculation of its harmonic spectrum, by frozen waves, found no imaginary mode at its own wavevectors.", "The remaining notes are on the crystal's structure and ground state.", "Another structure of this formula, one from the Materials Project in space group P2_1, lies 8 meV per atom below the crystal."]}, "run_times": {"this_property": ["Drawing of randomly displaced supercells: 4 s on 4 vCPUs (AMD EPYC).", "r²SCAN single point, 128 runs: from 5 s (60 atoms, 2×2×2 k-mesh) to 17 s (100 atoms, 2×2×2 k-mesh) on 16 vCPUs (AMD EPYC), summing to 20 min.", "r²SCAN single point, 18 runs (60 atoms, 6 k-points): 11 to 15 s each on 4 vCPUs (AMD EPYC), summing to 3.8 min.", "r²SCAN DFPT permittivity and Born charges with their ground state (20 atoms, 48 k-points, further k-points of its own for the field's response): 14 s on 16 vCPUs (AMD EPYC).", "phono3py and FourPhonon, phonon Boltzmann transport with three-phonon scattering and randomly sampled four-phonon processes, after a fit of force constants to given forces (20 atoms, 350 three-phonon q-points): 14 min on 16 vCPUs (Intel Xeon).", "Together these used 9.4 vCPU-hours."]}}